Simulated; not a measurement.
{"formula": "Zr3N2", "space_group": "Immm", "property": "Bader charges", "method": {"name": "r²SCAN, with Bader's analysis of the density", "program": "our DFT code", "known_error": "In our tests on over 100 crystals, our DFT code's and VASP's mean charges of an element differed by 0.01 e in the median, and by about 0.3 e at most, in perchlorates, where our DFT code's match a calculation with all the electrons."}, "notes": ["A Bader charge is not an oxidation state: in a salt it's usually smaller, and in an alloy it also counts how the atoms share the space.", "Our own script averages the atoms' charges, and gives any maximum of the density on a bond between two like atoms of a non-metal or metalloid to those atoms.", "Electrons between the atoms, as in an electride, count as an atom's unless the density has a maximum there."], "structure": {"cell": {"a": 3.277, "b": 4.512, "c": 9.909}, "sites": [["Zr", "2a", 0, 0, 0], ["Zr", "4i", 0, 0, 0.3195], ["N", "4j", 0.5, 0, 0.1632]], "relaxed_in": "r²SCAN", "starting_structure": "a calculated one from the Open Quantum Materials Database"}, "values": {"mean_charges_e": {"Zr": 1.34, "N": -2.02}, "mean_basin_volumes_Å3": {"Zr": 16.0, "N": 12.7}}, "ground_state": {"method": "r²SCAN", "program": "our DFT code", "energy_above_hull_meV_per_atom": 9, "magnetic_order": "none"}, "run_times": {"this_property": ["Our DFT code, r²SCAN single point with Bader charges (5 atoms, 1,125 k-points): 9 s on 4 vCPUs (AMD EPYC)."]}}